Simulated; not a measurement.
{"formula": "CeAgBr6", "space_group": "P-1", "property": "a calculation that gave no result", "of": {"calculation": "a fit to the energies of spin orders", "settings": {"transition": "Néel"}}, "method": {"name": "a fit to the energies of spin orders, for the crystal as relaxed in r²SCAN+rVV10", "program": "The DFT code for the ground state"}, "notes": ["The remaining notes are on the crystal's structure and ground state.", "r²SCAN leaves the 4f electron of trivalent Ce at the Fermi level, which can make an insulator a metal. A partly filled 4f shell has several states in r²SCAN, and a calculation can end in one that is up to 0.1 eV per atom above the lowest.", "r²SCAN+rVV10 can choose the wrong magnetic order, or give one to a crystal that really has none."], "caution": "The crystal's structure or ground state is in some doubt; see the notes after the results.", "structure": {"cell": {"a": 6.583, "b": 6.62, "c": 6.946, "alpha": 78, "beta": 86.72, "gamma": 61.86}, "sites": [["Ag", "1a", 0, 0, 0], ["Ce", "1b", 0, 0, 0.5], ["Br", "2i", 0.0168, 0.3173, 0.7106], ["Br", "2i", 0.3018, 0.0335, 0.2044], ["Br", "2i", 0.354, 0.6575, 0.7483]], "relaxed_in": "r²SCAN+rVV10", "starting_structure": "a calculated one from the Alexandria database"}, "ground_state": {"method": "r²SCAN+rVV10", "program": "dft", "energy_above_hull_meV_per_atom": 56, "magnetic_order": "antiferromagnetic"}, "notes_on_the_results": {"notes": ["The calculation in r²SCAN+rVV10 gave no ordering temperature. The couplings were to be fitted to the energies of collinear orders. 17 runs were made, in cells of up to 32 atoms, of which 13 are left out, for moments that changed their sizes or directions. The k-meshes have 20 to 45 points. That leaves too few to fix the couplings, so there are no values. Spins that turn over or change size with their order don't follow a Heisenberg model.", "The remaining notes are on the crystal's structure and ground state.", "The crystal's relaxation began in space group C2/m with 8 atoms in the primitive cell, and didn't keep that symmetry.", "Against the structure on which the magnetic orders were first compared, the lowest one's relaxation strains the crystal by up to 8.3% and shifts atoms by up to 0.33 Å.", "In r²SCAN+rVV10, a gap as narrow as this crystal's is often half the real one, or less.", "Its Ce comes out tetravalent, with no moment, which is doubtful in a compound without N, O, F or Cl: in our tests Ce was trivalent in all 30 such compounds that had a gap and a measured structure, though most of their formulas ask for that. So the real crystal, if it exists, may have moments on Ce, and then a narrower gap or none, whatever the method's usual error."]}, "run_times": {"this_calculation": ["r²SCAN+rVV10 single point, 30 runs (spin-polarised): from 12 s (32 atoms, 18 k-points) to 3.5 min (32 atoms, 24 k-points) on 16 vCPUs, summing to 32 min."]}}